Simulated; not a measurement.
{"formula": "RbZnP3O9", "space_group": "R32", "property": "electric field gradients and quadrupole couplings", "method": {"name": "r²SCAN", "program": "dft", "known_error": "In our tests on 74 crystals, 83 quadrupole couplings of various elements lay typically 10% from the measured ones, and within 25% four times in five, though small ones can be far off."}, "notes": ["The gradients are for atoms at rest. Vzz is the tensor's principal value of largest size. A coupling is the size of eQVzz/h, for the isotope's tabulated quadrupole moment Q (Stone, IAEA, INDC(NDS)-0833, 2021). A site's number counts its element's sites in the structure's order.", "The remaining notes are on the crystal's structure and ground state.", "The gap in r²SCAN is typically 20 to 30% too narrow, by our tests."], "structure": {"cell": {"a": 10.273, "c": 7.351}, "sites": [["Rb", "3a", 0, 0, 0], ["Zn", "3b", 0, 0, 0.5], ["P", "9d", 0.4298, 0, 0], ["O", "9e", 0.3422, 0, 0.5], ["O", "18f", 0.0921, 0.9033, 0.3342]], "relaxed_in": "r²SCAN", "starting_structure": "a calculated one from the Materials Cloud three-dimensional crystals database, as copied in the data set Massive Atomic Diversity"}, "values": {"sites": {"Rb": {"Vzz_1e21_V_per_m2": -8.02, "asymmetry": 0.0, "isotope": "87Rb", "quadrupole_coupling_size_MHz": 25.9, "highest_NQR_line_MHz": 12.9}, "Zn": {"Vzz_1e21_V_per_m2": 0.64, "asymmetry": 0.0, "Vzz_axis": "along c", "isotope": "67Zn", "quadrupole_coupling_size_MHz": 1.9, "highest_NQR_line_MHz": 0.57}, "P": {"Vzz_1e21_V_per_m2": -8.35, "asymmetry": 0.4}, "O1": {"Vzz_1e21_V_per_m2": 13.6, "asymmetry": 0.29, "isotope": "17O", "quadrupole_coupling_size_MHz": 8.44, "highest_NQR_line_MHz": 2.49}, "O2": {"Vzz_1e21_V_per_m2": 8.78, "asymmetry": 0.34, "isotope": "17O", "quadrupole_coupling_size_MHz": 5.44, "highest_NQR_line_MHz": 1.6}}}, "ground_state": {"method": "r²SCAN", "program": "dft", "energy_above_hull_meV_per_atom": 8, "magnetic_order": "none"}, "notes_on_the_results": {"notes": ["The remaining notes are on the crystal's structure and ground state.", "The crystal lies 8 meV per atom above another structure of this formula, one from OQMD in space group R3."]}, "run_times": {"this_property": ["r²SCAN single point with electric field gradients (14 atoms, 6×6×6 k-mesh): 15 s on 4 vCPUs (AMD EPYC)."]}}